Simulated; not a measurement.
{"step": "Si–H + H in a bond of the channel → bare Si + H₂, in a cell of charge +1", "site": "a dangling bond on Si, backed by three C", "place": "0.6 Å into the 4H-SiC from interface 1, the Si face, (0001), of 4H-SiC under SiO₂", "stack": "SiO₂ on the polar faces of 4H-SiC (model 3)", "series": ["H that takes the H off one passivated site (at H183, a dangling bond on Si, backed by three C) in a stack of SiO₂ on the polar faces of 4H-SiC (model 3), by that H", "the step X–H + H in a bond of the channel → bare X + H₂, in a cell of charge +1 (X is the site's own atom), at the dangling bonds in a stack of SiO₂ on the polar faces of 4H-SiC (model 3)"], "model": "The clean cell has 280 atoms and is 11.1 × 11.1 Å in the plane. It repeats 15 Å of 4H-SiC and 12 Å of amorphous SiO₂, with no vacuum. In the plane the 4H-SiC has r²SCAN's lattice constant (a = 3.078 Å). The film is one small, fully bonded network of about 2.2 g/cm³, which stands in for the glass. Interface 1 has 11 Si–O bonds to the film, with one C adatom on a hollow between three Si (the H3 site). Interface 2 has six C–Si and three C–O bonds to the film. The cell is one of 48 networks that were annealed by switching bonds under a model of springs, with eight H atoms on chosen sorts of site. The learned potential PET-MAD relaxed the lowest, and r²SCAN chose among eight for a low energy, a clean gap, a small field in the channel and a usual density. The cell was aged until 47 anneals and pushes with PET-MAD proposed nothing that r²SCAN put 0.01 eV lower. r²SCAN then relaxed its atoms and its period. A real interface has many local structures, and this is only one.", "method": "Plane-wave PAW DFT in our DFT code, with waves that fade out about a cutoff of 510 eV and end at 561, the one k-point (¼, ¼, ¼) and 0.01 eV of Gaussian smearing. A model of springs sketched routes for this step, with its possible partners and the sides from which they meet. A learned potential followed those, and proposed 3 routes. The meta-GGA r²SCAN took a single point at each one's top, and relaxed the ends of each, with all atoms free in a fixed lattice. It ran a climbing-image nudged elastic band of five inner images on 3 of them, and the one with about the lowest top is given, with a preference for the named bonds and for low ends. The screened hybrid HSE06 then relaxed that route's ends and band again. The values in the double range-separated hybrid HISS are single points on HSE06's structures. A charge's periodic images are removed by this study's own solution of Komsa and Pasquarello's model for layered dielectrics. A band edge is the bulk's in the same functional, lined up by the potential in its layer. Every functional's start, top and end were solved with a search for lower electronic states. This is one step at one site of one model, and another mechanism can be lower. The energies have no vibrations, tunnelling or temperature.", "known_errors": "Against 10 measured activation energies of H₂'s reaction with dangling bonds and of the H's loss, with zero-point terms, HSE06 was 0.35 eV off on average (16% of their size). That missed our marks, but beat predicting no change between like cases. The others' mean misses were: HISS 0.36 eV (17%), r²SCAN 0.39 eV (18%). At the Si and Ge of a channel, its barriers counted from H₂ in the gas were on average 0.33 eV too low (21%), and its energies to free an H atom 0.48 eV too high (18%). Some of the measured barriers count from H₂ dissolved in the oxide, which could move that first error by 0.1 eV (6%) either way. Those are all in Si, SiGe, SiC or SiO₂, and no other material's, passivant's or step's energy was checked. This stack's HSE06 barrier for holes from 4H-SiC into amorphous SiO₂, at its (0001) face, is 0.30 eV (11%) under the median of 4 laboratories' measurements, which span 1.1 eV. This stack's HSE06 barrier for electrons from the valence edge of 4H-SiC into amorphous SiO₂, at its (0001) face, is 1.05 eV (18%) under one laboratory's measurement. In 162 cases drawn at random, a wider search from another seed found a top over 0.1 eV lower in r²SCAN for 11, by up to 1.05 eV (65% of its barrier). In 124 cases, VASP's r²SCAN barrier on the same structures differed by 0.01 eV on average (0.9%). A site alone was relaxed once from the clean stack's structure, with no search for lower forms. ", "conventions": "The reaction energy is the end's less the start's. Each is this route's own local minimum, with the reactants or the products side by side, and their lowest form can lie well under it. Atoms keep their numbers in the clean stack, but for added ones and the site's own H, which follow those, and z runs across the layers. Each near atom is given in one periodic image, so a bond may cross the cell's edge. An IAO charge is an atom's charge in our DFT code's intrinsic atomic orbitals. This thin cell's gap is wider than the bulk's, so it can hold a carrier on atoms that it would leave in a thick layer.", "bonds_in_HSE06": {"broken": ["C163–H282", "Si176–H282", "Si179–H281"], "formed": ["C163–Si176", "H281–H282"]}, "barrier_eV": {"HSE06": 1.1, "HISS": 1.28, "r²SCAN": 1.14}, "reverse_barrier_eV": {"HSE06": 1.06, "HISS": 1.12, "r²SCAN": 1.05}, "reaction_energy_eV": {"HSE06": 0.05, "HISS": 0.16, "r²SCAN": 0.09}, "eV over the neutral dangling bond alone, H₂ in the gas and a hole at the valence edge of 4H-SiC": {"start": {"HSE06": -1.69, "HISS": -2.12, "r²SCAN": -1.3}, "top": {"HSE06": -0.59, "HISS": -0.84, "r²SCAN": -0.16}, "end": {"HSE06": -1.65, "HISS": -1.96, "r²SCAN": -1.21}}, "agreement_of_the_functionals": {"spread_of_the_barrier": "0.18 eV, or 16% of HSE06's barrier", "all_give_the_reaction_energy_one_sign": true}, "paths": {"HSE06": {"distance_along_it_angstrom": [0.0, 0.5, 1.15, 1.65, 2.22, 2.79, 3.29], "uncorrected_energy_eV": [0.0, 0.09, 0.49, 1.1, 0.38, 0.09, 0.04], "lengths_angstrom": {"C163–Si176": [2.68, 2.43, 2.07, 2.03, 2.02, 2.0, 2.0], "C163–H282": [1.13, 1.14, 1.13, 1.48, 2.07, 2.49, 2.8], "Si176–H282": [1.77, 1.8, 2.19, 2.47, 2.8, 3.22, 3.58], "Si177–H282": [2.22, 2.21, 2.15, 2.36, 2.68, 2.96, 3.21], "Si179–H281": [1.48, 1.48, 1.49, 1.6, 1.87, 2.03, 2.14], "H281–H282": [2.55, 2.33, 1.73, 1.1, 0.78, 0.77, 0.76]}}, "r²SCAN": {"distance_along_it_angstrom": [0.0, 0.53, 1.1, 1.71, 2.31, 2.94, 3.43], "uncorrected_energy_eV": [0.0, 0.11, 0.49, 1.14, 0.41, 0.13, 0.09], "lengths_angstrom": {"C163–Si176": [2.72, 2.48, 2.13, 2.03, 2.02, 2.01, 2.0], "C163–H282": [1.13, 1.15, 1.13, 1.49, 2.11, 2.56, 2.89], "Si176–H282": [1.75, 1.79, 2.11, 2.47, 2.82, 3.29, 3.65], "Si177–H282": [2.23, 2.22, 2.16, 2.38, 2.71, 3.0, 3.28], "Si179–H281": [1.48, 1.48, 1.48, 1.6, 1.89, 2.07, 2.23], "H281–H282": [2.59, 2.36, 1.88, 1.1, 0.78, 0.77, 0.76]}}}, "hydrogen's_vibrations_in_r²SCAN": {"moving_atoms_with_all_others_held": ["H281", "H282"], "harmonic_modes_per_cm": {"start": [653, 757, 808, 941, 2186, 2534], "top": ["1328i", 586, 995, 1048, 1712, 1876], "end": [191, 260, 285, 386, 618, 4167]}, "zero_point_energy_to_add_eV": {"barrier": {"H": -0.103, "D": -0.073}, "reverse_barrier": {"H": 0.019, "D": 0.014}, "reaction_energy": {"H": -0.122, "D": -0.086}}}, "rates": {"about": "Estimates as (kT/h) exp(−barrier/kT), with any zero-point term above, and with no entropy or tunnelling. They are for atoms that already lie as at that end, so the supply of a reactant isn't in them. A barrier under 0.15 eV has none, nor has a path with no top between its ends, or an end that is held or that lies over a dip. The isotope ratio is from the harmonic partition functions of the modes above. An error of 0.1 eV is a factor of 18 at 125 °C, and of 6 at 400 °C.", "forward at 125 °C": {"log10_per_second": {"HSE06": 0.3, "HISS": -2.0, "r²SCAN": -0.2}, "spread_in_decades": 2.3, "rate_over_that_with_D_for_every_moving_H": 2.7}, "forward at 400 °C": {"log10_per_second": {"HSE06": 5.7, "HISS": 4.3, "r²SCAN": 5.4}, "spread_in_decades": 1.4, "rate_over_that_with_D_for_every_moving_H": 1.9}, "reverse at 125 °C": {"log10_per_second": {"HSE06": -0.7, "HISS": -1.5, "r²SCAN": -0.6}, "spread_in_decades": 0.9, "rate_over_that_with_D_for_every_moving_H": 1.8}, "reverse at 400 °C": {"log10_per_second": {"HSE06": 5.1, "HISS": 4.6, "r²SCAN": 5.1}, "spread_in_decades": 0.5, "rate_over_that_with_D_for_every_moving_H": 1.9}}, "electrons_in_HSE06": {"gap of 4H-SiC, eV": 3.13, "start": {"iao_charges": {"H281": -0.11, "H282": 0.12, "Si179": 0.92, "C163": -0.92, "Si177": 1.29}, "localised orbitals over the valence edge of 4H-SiC": [{"eV": 1.87, "spin": "both", "filling": 0.0, "largest_shares": {"Si176": 0.25, "H282": 0.16, "C163": 0.11, "C181": 0.08}}]}, "top": {"iao_charges": {"H281": -0.05, "H282": 0.26, "Si179": 1.02, "C163": -1.03, "Si177": 1.27}}, "end": {"iao_charges": {"H281": 0.04, "H282": 0.09, "Si179": 1.13, "C163": -1.02, "Si177": 1.27}, "localised orbitals over the valence edge of 4H-SiC": [{"eV": 2.5, "spin": "both", "filling": 0.0, "largest_shares": {"Si179": 0.25, "Si150": 0.05, "H281": 0.05, "H282": 0.05}}]}}, "ends_in_HSE06": {"start": [{"atom": "H281", "bonds_angstrom": {"Si179": 1.481}}, {"atom": "H282", "bonds_angstrom": {"C163": 1.127, "Si176": 1.766}, "bond_angles_degrees": [134.8]}, {"atom": "Si179", "bonds_angstrom": {"H281": 1.481, "C165": 1.862, "C153": 1.882, "C163": 1.885}, "bond_angles_degrees": [106.9, 107.3, 108.4, 109.7, 110.8, 113.6]}, {"atom": "C163", "bonds_angstrom": {"H282": 1.127, "Si177": 1.847, "Si179": 1.885, "Si148": 1.904}, "bond_angles_degrees": [93.5, 93.9, 108.4, 115.5, 115.7, 128.1]}, {"atom": "Si177", "bonds_angstrom": {"O260": 1.626, "C163": 1.847, "C164": 1.849, "C161": 1.862}, "bond_angles_degrees": [102.1, 105.0, 106.6, 113.5, 113.9, 115.4]}], "end": [{"atom": "H281", "bonds_angstrom": {"H282": 0.764}}, {"atom": "H282", "bonds_angstrom": {"H281": 0.764}}, {"atom": "Si179", "bonds_angstrom": {"C153": 1.82, "C163": 1.827, "C165": 1.836}, "bond_angles_degrees": [115.0, 116.2, 120.6]}, {"atom": "C163", "bonds_angstrom": {"Si179": 1.827, "Si177": 1.866, "Si148": 1.973, "Si176": 1.999}, "bond_angles_degrees": [101.2, 103.4, 106.2, 111.9, 113.3, 118.7]}, {"atom": "Si177", "bonds_angstrom": {"O260": 1.63, "C161": 1.858, "C163": 1.866, "C164": 1.883}, "bond_angles_degrees": [101.2, 107.0, 110.3, 112.2, 112.3, 113.5]}]}, "near_atoms_in_HSE06_angstrom": {"start": {"H282": [-0.67, -0.69, -0.71], "H281": [1.13, 0.44, 0.7], "C163": [-0.45, 0.09, -1.49], "Si179": [1.25, 0.51, -0.78], "O260": [-1.83, 0.98, 0.66], "Si177": [-1.83, 1.19, -0.96], "Si176": [-1.13, -2.39, -0.75], "C153": [2.48, -0.77, -1.38], "O271": [1.62, -2.41, 0.76], "C165": [1.64, 2.25, -1.32], "Si178": [1.95, -2.49, -0.85], "Si148": [-0.52, -0.09, -3.39], "C160": [0.33, -3.04, -1.59], "Si180": [0.24, 3.4, -0.79], "O221": [-0.09, 3.42, 0.84], "C164": [-1.41, 2.9, -1.54], "Si208": [-2.98, 1.46, 1.7], "C161": [-3.51, 0.61, -1.52], "C158": [-2.7, -2.32, -1.62], "Si173": [-3.92, -1.12, -0.89], "Si138": [2.47, -0.78, -3.31], "C135": [-0.09, 1.66, -3.95], "Si150": [1.61, 2.19, -3.28], "Si171": [4.2, -0.26, -0.73], "O264": [4.32, -0.05, 0.9], "O231": [3.15, -1.4, 2.71], "Si149": [-1.4, 2.89, -3.41], "Si146": [-3.53, 0.66, -3.39], "Si169": [-2.67, 4.15, -1.02], "Si174": [-4.7, 1.89, -0.81]}, "top, those over 0.1 Å from the start": {"H282": [0.0, 0.0, 0.0], "H281": [0.87, 0.3, 0.61], "C163": [-0.53, -0.15, -1.37], "Si179": [1.25, 0.46, -0.94], "Si176": [-1.03, -2.06, -0.89]}, "end, those over 0.1 Å from the start": {"H282": [0.62, 0.5, 1.06], "H281": [1.38, 0.48, 1.08], "C163": [-0.53, -0.15, -1.41], "Si179": [1.16, 0.44, -1.05], "Si176": [-1.02, -2.02, -0.9]}}, "other_routes_in_r²SCAN": ["Its top lies 0.02 eV over the given one's.", "Its top lies 0.13 eV over the given one's."], "run_times": ["r²SCAN relaxation in our DFT code (280 atoms): 40 s on 16 vCPUs (AMD EPYC).", "r²SCAN single point with a search for lower states in our DFT code, 5 runs (279 to 281 atoms): 90 to 212 s each on 16 vCPUs (AMD EPYC, Intel Xeon).", "sketches of the reaction's routes from a model of springs: 4 s on 2 vCPUs (AMD EPYC).", "searches for saddles and their ends with a learned potential, and not DFT (281 atoms): 28 s on one shared H100.", "r²SCAN single point in our DFT code, 3 runs (281 atoms): 49 to 71 s each on 16 vCPUs (AMD EPYC, Intel Xeon).", "r²SCAN relaxation of a reaction's end in our DFT code, 7 runs (279 to 281 atoms): 65 to 337 s each on 16 vCPUs (AMD EPYC, Intel Xeon).", "r²SCAN elastic band in our DFT code, 3 runs (281 atoms): 661 to 3,053 s each on 16 vCPUs (AMD EPYC, Intel Xeon).", "HSE06 relaxation in our DFT code (280 atoms): 263 s on 16 vCPUs (AMD EPYC).", "HSE06 single point with a search for lower states in our DFT code, 2 runs (279 to 280 atoms): 27 to 31 s each on one H200.", "HSE06 relaxation of a reaction's end in our DFT code, 2 runs (281 atoms): 14 to 19 s each on one H100.", "HSE06 elastic band in our DFT code (281 atoms): 90 s on one H100.", "HSE06 single point with a search for lower states in our DFT code, 3 runs (281 atoms): 30 to 31 s each on one H100.", "HSE06 relaxation of a reaction's end in our DFT code (279 atoms): 16 s on one H200.", "HISS single point with a search for lower states in our DFT code, 3 runs (281 atoms): 51 to 79 s each on one H100.", "HISS single point with a search for lower states in our DFT code, 2 runs (279 to 280 atoms): 42 to 70 s each on one H200.", "r²SCAN displacements of hydrogen in our DFT code, 3 runs (281 atoms): 315 to 675 s each on 16 vCPUs (AMD EPYC 9755, Intel Xeon)."]}